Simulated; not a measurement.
{"formula": "PrPtAl", "space_group": "Pnma", "property": "Raman spectrum", "method": {"name": "harmonic modes at Γ, from force constants by perturbation theory in r²SCAN", "program": "Our DFT code, with our own scripts for the modes and their symmetries", "known_error": "In our tests on 8 metals, half of 23 measured Raman lines were met within 2.1%, but three were 13 to 15% off."}, "notes": ["The lines' areas aren't calculated.", "The k-points can move a metal's low modes far: in our tests a denser mesh raised one by half in one metal, and made a large imaginary one real in another.", "Our tests of these vibrations against measurement had no crystal with a partly filled 4f shell in the core.", "The values leave out spin–orbit coupling.", "The remaining notes are on the crystal's structure and ground state.", "Pr is calculated as trivalent, with its 4f electrons held in the core, so their moment and levels are left out. Its PAW file is pslibrary's, regenerated with an added f projector that was set by agreement with VASP.", "The ground state's values with spin–orbit coupling are our DFT code's without it, plus the changes that VASP finds in r²SCAN, since our DFT code can't add it with our PAW files that hold 4f electrons in the core."], "caution": "Some of these results are doubtful; see the notes after them.", "values": {"lines_allowed_by_symmetry": 18, "strongest_line_cm-1": null, "strongest_line_percent_of_area": null, "strongest_line_efficiency_1e-9_per_cm_per_sr": null, "total_efficiency_1e-9_per_cm_per_sr": null, "lines": [{"frequency_cm-1": 46, "symmetry": "Ag", "kinetic_energy_and_motion": "Pt 64%, Pr 34%"}, {"frequency_cm-1": 75, "symmetry": "B1g", "kinetic_energy_and_motion": "Pt 74%, Pr 26%"}, {"frequency_cm-1": 75, "symmetry": "B3g", "kinetic_energy_and_motion": "Pt 93%"}, {"frequency_cm-1": 76, "symmetry": "Ag", "kinetic_energy_and_motion": "Pt 95%"}, {"frequency_cm-1": 86, "symmetry": "Ag", "kinetic_energy_and_motion": "Pr 82%, Pt 17%"}, {"frequency_cm-1": 87, "symmetry": "B2g", "kinetic_energy_and_motion": "Pt 51%, Pr 47%"}, {"frequency_cm-1": 90, "symmetry": "B2g", "kinetic_energy_and_motion": "Pt 95%"}, {"frequency_cm-1": 102, "symmetry": "B1g", "kinetic_energy_and_motion": "Pr 67%, Pt 26%"}, {"frequency_cm-1": 118, "symmetry": "B3g", "kinetic_energy_and_motion": "Pr 94%"}, {"frequency_cm-1": 125, "symmetry": "B2g", "kinetic_energy_and_motion": "Pr 58%, Pt 36%"}, {"frequency_cm-1": 131, "symmetry": "Ag", "kinetic_energy_and_motion": "Pr 75%, Pt 20%"}, {"frequency_cm-1": 136, "symmetry": "B2g", "kinetic_energy_and_motion": "Pr 81%, Pt 18%"}, {"frequency_cm-1": 235, "symmetry": "B3g", "kinetic_energy_and_motion": "Al 96%"}, {"frequency_cm-1": 248, "symmetry": "B1g", "kinetic_energy_and_motion": "Al 93%"}, {"frequency_cm-1": 252, "symmetry": "Ag", "kinetic_energy_and_motion": "Al 91%"}, {"frequency_cm-1": 256, "symmetry": "Ag", "kinetic_energy_and_motion": "Al 98%"}, {"frequency_cm-1": 259, "symmetry": "B2g", "kinetic_energy_and_motion": "Al 97%"}, {"frequency_cm-1": 270, "symmetry": "B2g", "kinetic_energy_and_motion": "Al 92%"}], "optical_modes_by_where_symmetry_allows_them": {"Raman": "6Ag + 3B1g + 6B2g + 3B3g", "infrared": "5B1u + 2B2u + 5B3u", "neither Raman nor infrared": "3Au"}}, "structure": {"cell": {"a": 7.227, "b": 4.519, "c": 7.821}, "sites": [["Pr", "4c", 0.031, 0.25, 0.1803], ["Pt", "4c", 0.2864, 0.25, 0.8873], ["Al", "4c", 0.1428, 0.25, 0.5669]], "relaxed_in": "r²SCAN", "starting_structure": "a calculated one from the Materials Project"}, "ground_state": {"method": "r²SCAN", "program": "our DFT code", "energy_above_hull_meV_per_atom": 0, "magnetic_order_without_4f_moments": "none"}, "notes_on_the_results": {"notes": ["In r²SCAN the crystal has no gap, so any laser would be in resonance.", "A separate calculation of its harmonic spectrum, by frozen waves, found no imaginary mode at its own wavevectors.", "The remaining notes are on the crystal's structure and ground state.", "Learned potentials relaxed some other structures of this formula and put them higher, and DFT didn't calculate them, so one may still be lower."]}, "run_times": {"this_property": ["Our DFT code, r²SCAN DFPT Γ-point phonons with their ground state (12 atoms, 350 k-points): 9.7 min on 16 vCPUs (AMD EPYC)."]}}